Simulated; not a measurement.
{"formula": "Ti2WPd", "space_group": "P4/mmm", "property": "electric field gradients and quadrupole couplings", "method": {"name": "r²SCAN", "program": "our DFT code", "known_error": "In our tests on 74 crystals, 83 quadrupole couplings of various elements lay typically 10% from the measured ones, and within 25% four times in five, though small ones can be far off."}, "notes": ["The gradients are for atoms at rest. Vzz is the tensor's principal value of largest size. A coupling is the size of eQVzz/h, for the isotope's tabulated quadrupole moment Q (Stone, IAEA, INDC(NDS)-0833, 2021).", "Spin–orbit coupling is left out, which can move the gradients at and beside W. In our tests it moved some heavy elements' by next to nothing, and Bi's in Bi₂Se₃ by over half.", "The gradient at Pd is what is left of large parts that cancel. In our repeats of gradients over 0.3 × 10²¹ V/m² that passed our other checks, our DFT code's and VASP's sizes differed by over a quarter at 3 of 36 sites of Pd and 12 of 55 of Pt.", "We haven't compared a gradient at W with measurement, so the known error doesn't cover it."], "caution": "Some of these results are doubtful; see the notes after them.", "values": {"sites": {"Ti": {"Vzz_1e21_V_per_m2": 3.38, "asymmetry": 0.86, "Vzz_axis": "at right angles to c", "isotope": "49Ti", "quadrupole_coupling_size_MHz": 20.2, "highest_NQR_line_MHz": 3.98}, "W": {"Vzz_1e21_V_per_m2": -24.9, "asymmetry": 0.0}, "Pd": {"Vzz_1e21_V_per_m2": 8.92, "asymmetry": 0.0, "isotope": "105Pd", "quadrupole_coupling_size_MHz": 142, "highest_NQR_line_MHz": 42.7}}}, "structure": {"cell": {"a": 4.423, "c": 3.177}, "sites": [["Ti", "2e", 0, 0.5, 0.5], ["W", "1a", 0, 0, 0], ["Pd", "1c", 0.5, 0.5, 0]], "relaxed_in": "r²SCAN", "starting_structure": "a calculated one from the Alexandria database"}, "ground_state": {"method": "r²SCAN", "program": "our DFT code", "energy_above_hull_meV_per_atom": 66, "magnetic_order": "none"}, "notes_on_the_results": {"notes": ["At W and Pd, a coarser mesh of k-points may change the gradient by up to a quarter, or by 0.04 × 10²¹ V/m² where it is small.", "Where the asymmetry is near 1, Vzz's sign and axis say little.", "The remaining notes are on the crystal's structure and ground state.", "The crystal lies 66 meV per atom above another structure of this formula, one from OQMD in space group P4/mmm too but with its atoms arranged differently."]}, "run_times": {"this_property": ["Our DFT code, r²SCAN single point with electric field gradients (4 atoms, 15,552 k-points): 8 s on 16 vCPUs (AMD EPYC).", "Our DFT code, r²SCAN single point with electric field gradients (4 atoms, 6,084 k-points): 19 s on 4 vCPUs (AMD EPYC).", "Together these used 3.4 vCPU-minutes."]}}